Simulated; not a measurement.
{"formula": "Zn4ZrTiO8", "space_group": "C2/m", "property": "refractive index and optical absorption", "method": {"name": "r²SCAN by independent particles, moved to HSE06's gap, without excitons, local fields, phonons or spin–orbit coupling", "program": "dft", "known_error": "In our tests on 54 crystals with direct gaps over 1.2 eV, it missed the refractive index measured below the gap by 3% on average, while Abbe numbers were about a quarter too high, and absorption near the edge was often only half the measured."}, "notes": ["The onsets share the error of HSE06's gap. In our tests on 25 oxides of early transition metals to which it gave 2 to 4 eV, HSE06 missed the measured gap, mostly an edge of absorption, by 0.4 eV on average, and was usually too wide.", "Coordinates of k are in the reciprocal axes of the conventional cell.", "The remaining notes are on the crystal's structure and ground state.", "The gap in r²SCAN is typically 20 to 30% too narrow, by our tests."], "values": {"refractive_index_at_long_wavelengths": 2.05, "electronic_permittivity": 4.22, "refractive_index_at_589_nm": 2.11, "refractive_index_at_589_nm_by_polarisation": {"along b": 2.05, "at 3° from c": 2.12, "nearly perpendicular to the bc plane": 2.16}, "birefringence_at_long_wavelengths": 0.098, "birefringence_at_589_nm": 0.112, "abbe_number": 27, "onset_of_direct_absorption_at_1_per_μm_eV": 4.07, "onset_above_band_gap_eV": 0.53, "onset_of_direct_absorption_at_10_per_μm_eV": 4.51, "direct_absorption_at_589_nm_per_μm": 0, "efficiency_of_an_ideal_solar_cell_0.5_μm_thick_by_direct_absorption_percent": 0.0}, "structure": {"cell": {"a": 10.614, "b": 5.94, "c": 6.145, "beta": 125.16}, "sites": [["Zn", "4e", 0.25, 0.25, 0], ["Zn", "4i", 0.3607, 0, 0.6056], ["Zr", "2a", 0, 0, 0], ["Ti", "2c", 0, 0, 0.5], ["O", "4i", 0.226, 0, 0.7355], ["O", "4i", 0.2385, 0, 0.2164], ["O", "8j", 0.0028, 0.2282, 0.2642]], "relaxed_in": "r²SCAN", "starting_structure": "a calculated one from the Materials Project"}, "ground_state": {"method": "r²SCAN", "program": "dft", "energy_above_hull_meV_per_atom": 76, "magnetic_order": "none"}, "notes_on_the_results": {"notes": ["Every transition is moved up by 1.32 eV, which makes the least direct gap 3.80 eV, as in HSE06. The band gap in HSE06 is 3.54 eV, and without phonons nothing is absorbed between the two.", "The transition across r²SCAN's least direct gap, at the zone-boundary point k = (1, 0, 0), is forbidden or nearly so: its Kane energy 2|p|²/m is under 0.01 eV. The first transition at that point whose mean Kane energy is 1 eV or more lies 2.64 eV higher.", "Some polarisation reaches 1 per μm at 4.03 eV, and at 4.42 eV all of them do, a spread of 0.39 eV. The first polarisation lies along b and the last at 24° from c, 90° apart. In between, the strongest absorption falls back to 2.0 per μm, at 4.29 eV.", "Up to 11 eV, the mean ε₂, smoothed by 0.1 eV, has peaks of 4.1 at 7.4 eV and 5.0 at 8.6 eV."]}, "run_times": {"this_property": ["HSE06 single point (14 atoms, 4×4×4 k-mesh): 13 s on 16 vCPUs (AMD EPYC).", "r²SCAN single point with independent-particle optics (14 atoms, 5×5×5 k-mesh, 108 bands, k·p interpolation between the k-points): 79 s on 4 vCPUs (AMD EPYC).", "r²SCAN single point with independent-particle optics (14 atoms, 5×5×5 k-mesh, 1 k-point for the optics, 30 empty bands): 24 s on 4 vCPUs (AMD EPYC).", "Together these used 10 vCPU-minutes."]}}